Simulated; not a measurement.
{"formula": "GeTa2O6", "space_group": "Cc", "property": "point defect", "of": {"defect": "interstitial H"}, "method": {"name": "r²SCAN supercell at one k-point, searched from several starting structures in PBEsol, corrected for its size, and set against HSE06's band edges", "program": "VASP 6.6.1, with our DFT code for the band edges and the permittivity, and pydefect 0.10.1 for the correction", "known_error": "Hydrogen's levels were 0.07 eV from measured ones on average in eight semiconductors, though in wide gaps it came out deep where a shallow state is also seen; formation energies were 0.5 eV off for Schottky and Frenkel pairs, nearly all in halides, and a like calculation of neutral oxygen vacancies was 0.8 eV off."}, "notes": ["Charges from +1 to −1 were calculated, in a supercell of 72 atoms whose images lie 10.4 Å apart. There, at one mean-value k-point, away from Γ, VASP relaxed twelve defect structures with PBEsol, and then, with r²SCAN, the best at each charge that the defect held. A relaxation stops, often at its first step in the second functional, once it is predicted to gain under 4 meV more in the first or 8 meV in the second, and that gain is counted. One that runs out of steps may have up to 50 meV left. The size correction (after Kumagai and Oba) uses a static permittivity of 20 to 45 by axis.", "Only its likeliest places were calculated, so a lower one may have been missed. Only the nearest neighbours are listed, so longer bonds may be left out. In such a compound of Ta, HSE06's gap may be too wide as well as too narrow, and the levels' depths err with it. The edges' error also passes into the formation energies of charged states, and of those with a shallow or localised carrier.", "The remaining notes are on the crystal's structure and ground state.", "The gap in r²SCAN is typically 20 to 30% too narrow, by our tests."], "structure": {"cell": {"a": 16.9, "b": 4.856, "c": 5.547, "beta": 90.03}, "sites": [["Ge", "4a", 0, 0.1912, 0], ["Ta", "4a", 0.1637, 0.2474, 0.3718], ["Ta", "4a", 0.3268, 0.2544, 0.0341], ["O", "4a", 0.0618, 0.0775, 0.2991], ["O", "4a", 0.1348, 0.4578, 0.6354], ["O", "4a", 0.2103, 0.0627, 0.0495], ["O", "4a", 0.2738, 0.436, 0.3448], ["O", "4a", 0.3502, 0.044, 0.7607], ["O", "4a", 0.4235, 0.4244, 0.0804]], "relaxed_in": "r²SCAN", "starting_structure": "a guess, made by putting other elements into another crystal's structure, and relaxing or resizing it with learned potentials"}, "values": {"host_band_gap_eV": 3.3, "stable_charges": [1, -1], "transition_levels": [{"charges": "+1/-1", "above_valence_band_eV": 2.59, "below_conduction_band_eV": 0.71}], "formation_energy_with_fermi_level_at_valence_band_top_eV": {"+1": -0.59, "-1": 4.59}, "formation_energy_with_fermi_level_in_mid_gap_eV": 1.06, "growth_for_these_energies": {"favours_the_defect": "most", "chemical_potentials_from_elements_at_0_K_eV": {"H": -0.71}, "in_equilibrium_with": ["H₂ gas at 1000 K and 1 bar"]}}, "ground_state": {"method": "r²SCAN", "program": "our DFT code", "energy_above_hull_meV_per_atom": 18, "magnetic_order": "none"}, "notes_on_the_results": {"notes": ["Aligned by the mean electrostatic potential, HSE06's valence-band top lies 0.33 eV below r²SCAN's, and its conduction-band bottom 0.34 eV above r²SCAN's, whose gap is 2.63 eV with the supercell's settings. These values leave out spin–orbit coupling, which narrows the ground state's gap by 0.05 eV. Unless it is said below, a deep level stays put while those edges move, so its depth changes by that edge's shift.", "The level (+1/−1) takes more than one electron at once (negative U), and there the charge 0 lies 0.31 eV higher with its electron self-trapped (and its self-interaction taken out).", "At a charge of +1, it has 1 O at 1.04 Å. At a charge of −1, it has 1 Ta at 1.81 Å, 1 Ge at 1.91 Å and 2 O at 2.11 Å, and one O atom has moved 0.8 Å away from it.", "The following capture's numbers are only for information, and aren't settled, since one of its two states is never stable. At a charge of 0 the defect can capture a hole from the valence-band top, which frees 2.90 eV. The atoms then move, by 1.1 amu^½ Å in mass-weighted distance, and give 0.55 eV to phonons, so the emission peaks at 2.35 eV. Of that relaxation, 0.28 eV is the correction for the cell's size, mostly for the ions' polarisation beyond it. The motion and its forces are only those within the cell. By the forces that set off that motion, the phonons' mean energy is 91 meV, and so the Huang–Rhys factor is 6.1. That makes the band 0.53 eV wide at half its height in the cold, and 0.54 eV at 300 K. The two states' parabolas cross 2.5 eV up, which is the classical barrier to capture without light. Any error in HSE06's gap passes into these energies. This capture is at the level (+1/0), 2.90 eV above the valence-band top and 0.40 eV below the conduction-band bottom. That isn't among the levels above, since the state at a charge of 0 misses being stable by 0.31 eV where it comes nearest. In that state the electron traps itself. 56% of its orbital is on one Ta, with 12% on another Ta nearby. The first Ta's 6 bonds to O, of 1.84 to 2.17 Å, lengthen by between 0.00 and 0.07 Å.", "With the Fermi level at the valence-band top, the formation energy is 2.31 eV at a charge of 0. By these runs that charge is never stable.", "H₂ is taken as no richer than at 1000 K and 1 bar, and all else is at 0 K. Steam and hydrogen's other gaseous compounds are counted only as solids at 0 K, so in a crystal that hydrogen reduces easily the true formation energy is higher. With the Fermi level less than 0.59 eV above the valence-band top its energy is below zero, so it would form until it had pushed the Fermi level back."]}, "run_times": {"this_property": ["Our DFT code, r²SCAN single point (18 atoms, 36 k-points): 17 s on 4 vCPUs (Intel Xeon).", "Our DFT code, HSE06 single point with band energies (18 atoms, 36 k-points, bands at 3 k-points): 93 s on 16 vCPUs (Intel Xeon).", "Our DFT code, r²SCAN single point with band energies (18 atoms, 100 k-points, bands at 4 k-points): 64 s on 4 vCPUs (Intel Xeon).", "Our DFT code, r²SCAN DFPT Γ-point phonons, permittivity and Born charges with their ground state (18 atoms, 72 k-points, further k-points of its own for the field's response): 71 s on 16 vCPUs (AMD EPYC).", "pydefect, finite-size charge corrections, 15 runs: 2 to 3 s each on 4 vCPUs, summing to 32 s.", "Its runs, timed or not, include those on the perfect crystal, and any on an element, but not those behind its hull of competing phases."]}}